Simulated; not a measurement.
{"formula": "CaCo2BP", "space_group": "I4mm", "property": "Bader charges", "method": {"name": "r²SCAN, with Bader's analysis of the density", "program": "our DFT code", "known_error": "In our tests on over 100 crystals, our DFT code's and VASP's mean charges of an element differed by 0.01 e in the median, and by about 0.3 e at most, in perchlorates, where our DFT code's match a calculation with all the electrons."}, "notes": ["A Bader charge is not an oxidation state: in a salt it's usually smaller, and in an alloy it also counts how the atoms share the space.", "Our own script averages the atoms' charges, and gives any maximum of the density on a bond between two like atoms of a non-metal or metalloid to those atoms.", "Electrons between the atoms, as in an electride, count as an atom's unless the density has a maximum there.", "The remaining notes are on the crystal's structure and ground state.", "r²SCAN puts the magnetic metals Cr, Fe and Co too low in energy beside many of their compounds, so one that has been made can seem unstable, most of all where that element is among its competing phases."], "structure": {"cell": {"a": 3.599, "c": 10.374}, "sites": [["Ca", "2a", 0, 0, 0], ["Co", "4b", 0, 0.5, 0.2378], ["B", "2a", 0, 0, 0.6567], ["P", "2a", 0, 0, 0.3537]], "relaxed_in": "r²SCAN", "starting_structure": "a calculated one from the Open Quantum Materials Database"}, "values": {"mean_charges_e": {"Ca": 1.41, "Co": -0.04, "B": -0.52, "P": -0.8}, "mean_basin_volumes_Å3": {"Ca": 12.7, "Co": 11.8, "B": 12.0, "P": 18.9}}, "ground_state": {"method": "r²SCAN", "program": "our DFT code", "energy_above_hull_meV_per_atom": 64, "magnetic_order": "none"}, "run_times": {"this_property": ["Our DFT code, r²SCAN single point with Bader charges (5 atoms, 1,600 k-points): 17 s on 4 vCPUs (Intel Xeon)."]}}